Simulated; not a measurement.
{"formula": "Gd3Ga5O12", "space_group": "Ia-3d", "property": "the gap and the moments in HISS, a hybrid with two range separations", "method": {"name": "a middle-range hybrid, starting from the crystal as relaxed in r²SCAN", "program": "dft", "run_in": "HISS", "in_general": "HISS has exact exchange only at middle range (Lucero et al., 2012). Spin–orbit coupling and zero-point motion are left out. Allowing for those, in our tests it usually beat HSE06 in main-group semiconductors above 1.5 eV (tetrahedral ones mostly within 0.3), copper and silver halides, and wide-gap ionic crystals, though there it stays too narrow. Narrower gaps were too wide, and transition-metal oxides' by up to 3 eV. The DFT code gives the levels and the moments, and our own scripts find the band edges among them.", "caveats": ["The authors of HISS fitted its three parameters partly to the band gaps of a small set of solids, and this crystal may have been among them."]}, "notes": ["The DFT code calculated the crystal as relaxed in r²SCAN, with no atom moved and in its magnetic order, in HISS, which has exact exchange only at middle range, on PBE: at most 36%, where two electrons are 0.8 Å apart, and none where they meet or are far apart."], "values": {"band_gap_by_HISS_in_eV": 6.18, "excess_of_the_least_direct_gap_over_the_band_gap_by_HISS_in_eV": 0}, "structure": {"cell": {"a": 12.376}, "sites": [["Gd", "24c", 0.125, 0, 0.25], ["Ga", "16a", 0, 0, 0], ["Ga", "24d", 0.375, 0, 0.25], ["O", "96h", 0.0287, 0.0539, 0.6493]], "relaxed_in": "r²SCAN", "starting_structure": "a measured one from the Crystallography Open Database"}, "notes_on_the_results": {"notes": ["Band gap (HISS): 6.18 eV, direct, at Γ. r²SCAN's own gap is 4.05 eV, and direct.", "Moments in HISS: Gd 6.89 (6.88 before) μB, with a net moment of 0.00 μB per formula unit."]}, "run_times": {"this_calculation": ["HISS single point with band energies (80 atoms, 2×2×2 k-mesh, bands at 1 k-point, spin-polarised): 15 min on 32 vCPUs (AMD EPYC)."]}}